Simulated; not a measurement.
{"series": "A metal's adatom takes a ligand from the terrace and desorbs (the element that it takes: F; the atoms of that element that it already has: 1; its other ligands, which are O atoms: 2; the atoms of that element on the cell's terrace: 9)", "what_changes": "the metal and its face", "about": "These values are gathered from the members' own records, and the series may have further members that aren't given here. A pair of members is compared in the methods that have both. The methods disagree on it if two put it in opposite orders, each by more than any stated margin, and it's otherwise too close to tell if one is within that margin. Signs are counted likewise. A percentage is null where the mean size is within the margin. Agreement between methods doesn't show that they're right.", "quantities": [{"quantity": "the reaction energy of the ligand's uptake, to the lowest adsorbed product found, in eV", "methods_and_checks": ["Plane-wave PAW DFT on slabs in the DFT code, with no zero-point terms. A learned potential proposed the structures, r²SCAN+rVV10 converged them, and any other method is a single point on those. This sort of step hasn't been checked against measurements. In a related check of 14 measured bonds of H, O, Cl and I atoms to metals, r²SCAN+rVV10 overbound by a mean 12% (28% in the four with a halogen), where RPBE erred by 5%. RPBE has no dispersion term, so can put a state that dispersion binds, as it does a large adsorbed molecule, far too high. The methods' agreement is therefore also counted without it."], "members": [{"member": "Mo on Mo(110)", "note": "Its own record lists a doubt. One of its adsorbed product's ligands still sits in a hollow of the terrace.", "r²SCAN+rVV10": 0.28, "rev-vdW-DF2": 0.17, "RPBE": 0.1}, {"member": "Ru on Ru(10-10)", "note": "Its own record lists a doubt.", "r²SCAN+rVV10": -0.66, "rev-vdW-DF2": -0.44}, {"member": "W on W(110)", "note": "Its own record lists a doubt. It counts from a form of the surface 0.28 eV below the prepared one.", "r²SCAN+rVV10": 0.0, "rev-vdW-DF2": -0.02}]}, {"quantity": "the desorption energy of the lowest adsorbed product found, in eV", "methods_and_checks": ["Plane-wave PAW DFT on slabs in the DFT code, with no zero-point terms. A learned potential proposed the structures, r²SCAN+rVV10 converged them, and any other method is a single point on those. This sort of step hasn't been checked against measurements. In a related check of 14 measured bonds of H, O, Cl and I atoms to metals, r²SCAN+rVV10 overbound by a mean 12% (28% in the four with a halogen), where RPBE erred by 5%. RPBE has no dispersion term, so can put a state that dispersion binds, as it does a large adsorbed molecule, far too high. The methods' agreement is therefore also counted without it."], "members": [{"member": "Mo on Mo(110)", "note": "Its own record lists a doubt. One of its adsorbed product's ligands still sits in a hollow of the terrace.", "r²SCAN+rVV10": 3.95, "rev-vdW-DF2": 3.2, "RPBE": 1.27}, {"member": "Ru on Ru(10-10)", "note": "Its own record lists a doubt.", "r²SCAN+rVV10": 5.39, "rev-vdW-DF2": 4.48, "RPBE": 2.19}, {"member": "W on W(110)", "note": "Its own record lists a doubt.", "r²SCAN+rVV10": 4.38, "rev-vdW-DF2": 3.44, "RPBE": 1.86}], "agreement": {"margin": 0.03, "all methods but RPBE": {"on_each_member's_sign": {"agree": 3, "disagree": 0}, "on_each_pair's_order": {"agree": 3, "disagree": 0}}, "all methods": {"on_each_member's_sign": {"agree": 3, "disagree": 0}, "on_each_pair's_order": {"agree": 3, "disagree": 0}}, "rev-vdW-DF2 against r²SCAN+rVV10": {"on_each_member's_sign": {"agree": 3, "disagree": 0}, "on_each_pair's_order": {"agree": 3, "disagree": 0}, "mean_difference": -0.867, "mean_absolute_difference_as_percent_of_the_mean_size": 19.0, "mean_absolute_difference_in_changes_between_members_as_percent_of_their_mean_size": 13.2}, "RPBE against r²SCAN+rVV10": {"on_each_member's_sign": {"agree": 3, "disagree": 0}, "on_each_pair's_order": {"agree": 3, "disagree": 0}, "mean_difference": -2.8, "mean_absolute_difference_as_percent_of_the_mean_size": 61.2, "mean_absolute_difference_in_changes_between_members_as_percent_of_their_mean_size": 47.2}}}, {"quantity": "the reaction energy, to the product in the gas, in eV", "methods_and_checks": ["Plane-wave PAW DFT on slabs in the DFT code, with no zero-point terms. A learned potential proposed the structures, r²SCAN+rVV10 converged them, and any other method is a single point on those. This sort of step hasn't been checked against measurements. In a related check of 14 measured bonds of H, O, Cl and I atoms to metals, r²SCAN+rVV10 overbound by a mean 12% (28% in the four with a halogen), where RPBE erred by 5%. RPBE has no dispersion term, so can put a state that dispersion binds, as it does a large adsorbed molecule, far too high. The methods' agreement is therefore also counted without it."], "members": [{"member": "Mo on Mo(110)", "note": "Its own record lists a doubt. One of its adsorbed product's ligands still sits in a hollow of the terrace.", "r²SCAN+rVV10": 4.24, "rev-vdW-DF2": 3.37, "RPBE": 1.37}, {"member": "Ru on Ru(10-10)", "note": "Its own record lists a doubt.", "r²SCAN+rVV10": 4.72, "rev-vdW-DF2": 4.04, "RPBE": 1.93}, {"member": "W on W(110)", "note": "Its own record lists a doubt. It counts from a form of the surface 0.28 eV below the prepared one.", "r²SCAN+rVV10": 4.38, "rev-vdW-DF2": 3.42, "RPBE": 1.66}], "agreement": {"margin": 0.03, "all methods but RPBE": {"on_each_member's_sign": {"agree": 3, "disagree": 0}, "on_each_pair's_order": {"agree": 3, "disagree": 0}}, "all methods": {"on_each_member's_sign": {"agree": 3, "disagree": 0}, "on_each_pair's_order": {"agree": 3, "disagree": 0}}, "rev-vdW-DF2 against r²SCAN+rVV10": {"on_each_member's_sign": {"agree": 3, "disagree": 0}, "on_each_pair's_order": {"agree": 3, "disagree": 0}, "mean_difference": -0.837, "mean_absolute_difference_as_percent_of_the_mean_size": 18.8, "mean_absolute_difference_in_changes_between_members_as_percent_of_their_mean_size": 58.3}, "RPBE against r²SCAN+rVV10": {"on_each_member's_sign": {"agree": 3, "disagree": 0}, "on_each_pair's_order": {"agree": 3, "disagree": 0}, "mean_difference": -2.79, "mean_absolute_difference_as_percent_of_the_mean_size": 62.8, "mean_absolute_difference_in_changes_between_members_as_percent_of_their_mean_size": 31.3}}}]}